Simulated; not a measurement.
{"formula": "MnTaTe4", "space_group": "P-3m1", "property": "band gap", "method": {"name": "HSE06, without phonons or spin–orbit coupling", "program": "dft", "known_error": "In our tests HSE06 left no gap in two magnets that are measured to have one of about 1 eV or more."}, "notes": ["The calculation keeps the crystal's symmetry, so it could miss a gap that needs orbitals or charges to order, or atoms to pair.", "The remaining notes are on the crystal's structure and ground state.", "r²SCAN+rVV10 can give a metal moments that are too large, or that the real one lacks, and can choose the wrong order."], "caution": "The crystal's structure or ground state is in some doubt; see the notes after the results.", "structure": {"cell": {"a": 3.751, "c": 13.455}, "sites": [["Mn", "1a", 0, 0, 0], ["Ta", "1b", 0, 0, 0.5], ["Te", "2d", "1/3", "2/3", 0.1187], ["Te", "2d", "1/3", "2/3", 0.6319]], "relaxed_in": "r²SCAN+rVV10", "starting_structure": "a calculated one, made by putting other elements into a structure from the Materials Project or the Crystallography Open Database and relaxing it with the learned potential PET-OMat"}, "values": {"band_gap_eV": 0.0}, "ground_state": {"method": "r²SCAN+rVV10", "program": "dft", "energy_above_hull_meV_per_atom": 36, "band_gap_eV": 0.0, "band_gap_with_spin_orbit_eV": 0.0, "magnetic_order": "ferromagnetic", "kind_of_order_is_decided_in_this_method": false}, "notes_on_the_results": {"notes": ["Neither spin has a gap at the Fermi level in HSE06.", "The remaining notes are on the crystal's structure and ground state.", "The magnetic order is undecided, since the lowest states are too close to rank with confidence."]}, "run_times": {"this_property": ["HSE06 single point with band energies, 2 runs (6 atoms, 98 k-points, spin-polarised): 2.4 min (bands at 8 k-points) and 2.7 min (bands at 9 k-points) on 16 vCPUs (AMD EPYC).", "PBEsol+U single point, 4 runs (6 atoms, 36 k-points, spin-polarised): 3 to 6 s each on 4 vCPUs, summing to 19 s.", "PBEsol+U search for the lowest filling of the orbitals (6 atoms, 36 k-points, spin-polarised, light settings): 76 s on 4 vCPUs (Intel Xeon 6975P-C).", "Together these used 88 vCPU-minutes."]}}